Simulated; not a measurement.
{"formula": "Ti2NbFe9", "space_group": "R-3m", "property": "electric field gradients and quadrupole couplings", "method": {"name": "r²SCAN", "program": "dft", "known_error": "In our tests on 74 crystals, none a known magnet or with a U, 83 quadrupole couplings lay typically 10% from the measured ones, but small ones can be far off, and in four salts with nearly degenerate d orbitals Fe's Mössbauer splittings were mostly 1.6 to 3 times too large."}, "notes": ["The gradients are for atoms at rest. Vzz is the tensor's principal value of largest size. A coupling is the size of eQVzz/h, for the isotope's tabulated quadrupole moment Q (Stone, IAEA, INDC(NDS)-0833, 2021). A site's number counts its element's sites in the structure's order.", "At Ti, Fe1, Fe2 and Fe3, a coarser mesh of k-points may change the gradient by up to a quarter, or by 0.04 × 10²¹ V/m² where it is small.", "The gradients are those of the magnetic state, whose order, uneven filling of the orbitals or slight distortion can give a site a gradient or an asymmetry that the structure's symmetry forbids. Where it makes a site's atoms differ, the largest is given. An NQR line leaves out the hyperfine field of that order, which would split it.", "The remaining notes are on the crystal's structure and ground state.", "r²SCAN puts the magnetic metals Cr, Fe and Co too low in energy beside many of their compounds, so one that has been made can seem unstable, most of all where that element is among its competing phases.", "r²SCAN can give a metal moments that are too large, or that the real one lacks, and can choose the wrong order."], "structure": {"cell": {"a": 4.819, "c": 23.567}, "sites": [["Ti", "6c", 0, 0, 0.1425], ["Nb", "3a", 0, 0, 0], ["Fe", "3b", 0, 0, 0.5], ["Fe", "6c", 0, 0, 0.333], ["Fe", "18h", 0.1653, 0.8347, 0.2484]], "relaxed_in": "r²SCAN", "starting_structure": "a calculated one from the Alexandria database"}, "values": {"sites": {"Ti": {"Vzz_1e21_V_per_m2": 0.67, "asymmetry": 0.0, "isotope": "49Ti", "quadrupole_coupling_size_MHz": 3.98, "highest_NQR_line_MHz": 0.853}, "Nb": {"Vzz_1e21_V_per_m2": 8.9, "asymmetry": 0.0, "Vzz_axis": "along c", "isotope": "93Nb", "quadrupole_coupling_size_MHz": 68.8, "highest_NQR_line_MHz": 11.5}, "Fe1": {"Vzz_1e21_V_per_m2": -7.11, "asymmetry": 0.0}, "Fe2": {"Vzz_1e21_V_per_m2": -5.51, "asymmetry": 0.0}, "Fe3": {"Vzz_1e21_V_per_m2": -5.91, "asymmetry": 0.52}}}, "ground_state": {"method": "r²SCAN", "program": "dft", "energy_above_hull_meV_per_atom": 83, "magnetic_order": "ferrimagnetic"}, "notes_on_the_results": {"notes": ["By Löwdin's projections, Nb's d orbitals hold 4.33 electrons, and dxy + dx²−y² − (dxz + dyz)/2 − dz² is +0.21, with z along the axis of Vzz. These counts move charge from anions to cations, so they compare only between sites with like neighbours, and to about 0.03 electron. A positive imbalance makes Vzz more positive, but uneven p orbitals, which aren't counted, often outweigh it."]}, "run_times": {"this_property": ["r²SCAN single point with electric field gradients, 2 runs (12 atoms, spin-polarised): 37 s (500 k-points) and 41 s (1,323 k-points) on 16 vCPUs (Intel Xeon).", "r²SCAN single point (12 atoms, 500 k-points, spin-polarised): 59 s on 16 vCPUs (Intel Xeon).", "Together these used 37 vCPU-minutes."]}}